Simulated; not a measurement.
{"formula": "ZnIn2F4", "space_group": "P2_1/m", "property": "electric field gradients and quadrupole couplings", "method": {"name": "r²SCAN+rVV10", "program": "dft", "known_error": "In our tests on 74 crystals, 83 quadrupole couplings of various elements lay typically 10% from the measured ones, and within 25% four times in five, though small ones can be far off."}, "notes": ["The gradients are for atoms at rest. Vzz is the tensor's principal value of largest size. A coupling is the size of eQVzz/h, for the isotope's tabulated quadrupole moment Q (Stone, IAEA, INDC(NDS)-0833, 2021). A site's number counts its element's sites in the structure's order.", "Spin–orbit coupling is left out, which can move the gradients at and beside In. In our tests it moved some heavy elements' by next to nothing, and Bi's in Bi₂Se₃ by over half."], "caution": "Some of these results are doubtful; see the notes after them.", "structure": {"cell": {"a": 4.983, "b": 5.566, "c": 8.356, "beta": 96.6}, "sites": [["Zn", "2e", 0.0731, 0.25, 0.1862], ["In", "2e", 0.3888, 0.25, 0.8413], ["In", "2e", 0.6832, 0.25, 0.4948], ["F", "2e", 0.4591, 0.25, 0.22], ["F", "2e", 0.969, 0.25, 0.9643], ["F", "4f", 0.0543, 0.5117, 0.6674]], "relaxed_in": "r²SCAN+rVV10", "starting_structure": "a calculated one from the Alexandria database"}, "values": {"sites": {"Zn": {"Vzz_1e21_V_per_m2": 5.6, "asymmetry": 0.86, "isotope": "67Zn", "quadrupole_coupling_size_MHz": 16.5, "highest_NQR_line_MHz": 4.47}, "In1": {"Vzz_1e21_V_per_m2": 5.33, "asymmetry": 0.9, "Vzz_axis": "along b", "isotope": "115In", "quadrupole_coupling_size_MHz": 99.5, "highest_NQR_line_MHz": 15.4}, "In2": {"Vzz_1e21_V_per_m2": -8.07, "asymmetry": 0.45, "Vzz_axis": "at 34° to its shortest bond (to F)", "isotope": "115In", "quadrupole_coupling_size_MHz": 151, "highest_NQR_line_MHz": 24.7}, "F1": {"Vzz_1e21_V_per_m2": 6.79, "asymmetry": 0.2}, "F2": {"Vzz_1e21_V_per_m2": 8.04, "asymmetry": 0.39}, "F3": {"Vzz_1e21_V_per_m2": 4.69, "asymmetry": 0.27}}}, "ground_state": {"method": "r²SCAN+rVV10", "program": "dft", "energy_above_hull_meV_per_atom": 119, "magnetic_order": "none"}, "notes_on_the_results": {"notes": ["By Löwdin's projections, In1's p orbital along the axis of Vzz holds 0.23 electrons, and the two across it 0.29 each on average; In2's p orbital along the axis of Vzz holds 0.40 electrons, and the two across it 0.31 each on average. These counts move charge from anions to cations, so they compare only between sites with like neighbours, and to about 0.03 electron. In our tests an imbalance of under 0.2 electron followed the gradient poorly.", "Where the asymmetry is near 1, Vzz's sign and axis say little.", "The remaining notes are on the crystal's structure and ground state.", "The crystal's strongest bonds, judged by their lengths, formed layers before its relaxation, and now form a three-dimensional network.", "At its size, the gap in r²SCAN+rVV10 is typically 20 to 40% too narrow, by our tests, and can be under half the real one."]}, "run_times": {"this_property": ["r²SCAN+rVV10 single point with electric field gradients (14 atoms, 180 k-points): 7 s on 16 vCPUs (AMD EPYC).", "r²SCAN+rVV10 single point (14 atoms, 180 k-points): 9 s on 16 vCPUs (AMD EPYC).", "Together these used 4.3 vCPU-minutes."]}}